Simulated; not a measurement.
{"formula": "Ni12Al3Sn", "space_group": "P4/mmm", "property": "Mössbauer parameters", "of": {"nucleus": "119Sn"}, "method": {"name": "r²SCAN", "program": "dft", "known_error": "In our tests its isomer shifts missed 27 measured ones by 0.12 mm/s on average, and its splittings were typically a quarter off, and too large for tin(II)."}, "notes": ["The parameters are for atoms at rest. Velocities are for the γ ray of 23.87 keV. The splitting has the sign of eQVzz, for the excited level's tabulated quadrupole moment Q of −132 mb (Stone, IAEA, INDC(NDS)-0833, 2021).", "The hyperfine field rests on the calculated magnetic order, leaves out its orbital and dipolar parts, and isn't given as a value. At Sb in Pd₂MnSb it was 15% too large (Phys. Rev. C 13, OSTI 7362589).", "The isomer shift is against CaSnO₃ or SnO₂, from the density at the nucleus by a straight line that is fitted to the measured shifts of 27 sites. How well it ranks similar crystals hasn't been tested.", "Spin–orbit coupling is left out, which can move the gradients at and beside Sn. In our tests it moved some heavy elements' by next to nothing, and Bi's in Bi₂Se₃ by over half.", "The gradients are those of the magnetic state, whose order, uneven filling of the orbitals or slight distortion can give a site a gradient or an asymmetry that the structure's symmetry forbids."], "caution": "The crystal's structure or ground state is in some doubt; see the notes after the results.", "structure": {"cell": {"a": 3.578, "c": 14.209}, "sites": [["Ni", "1a", 0, 0, 0], ["Ni", "1b", 0, 0, 0.5], ["Ni", "2g", 0, 0, 0.2443], ["Ni", "4i", 0, 0.5, 0.1219], ["Ni", "4i", 0, 0.5, 0.365], ["Al", "1c", 0.5, 0.5, 0], ["Al", "2h", 0.5, 0.5, 0.2435], ["Sn", "1d", 0.5, 0.5, 0.5]], "relaxed_in": "r²SCAN", "starting_structure": "a calculated one, made by putting other elements into a structure from the Materials Project or the Crystallography Open Database and relaxing it with the learned potential PET-OMat"}, "values": {"sites": {"Sn": {"isomer_shift_mm_per_s": 1.43, "quadrupole_splitting_mm_per_s": -0.22, "Vzz_1e21_V_per_m2": 2.64, "asymmetry": 0, "Vzz_axis": "along c", "contact_hyperfine_field_T": null}}}, "ground_state": {"method": "r²SCAN", "program": "dft", "energy_above_hull_meV_per_atom": 10, "magnetic_order": "ferromagnetic", "kind_of_order_is_decided_in_this_method": false}, "notes_on_the_results": {"notes": ["At Sn the calculation gives a contact hyperfine field of −2.1 T, counted as positive along the crystal's net spin moment.", "By Löwdin's projections, Sn's valence shell holds 1.46 s and 3.01 p electrons, of which the p orbital along the axis of Vzz holds 1.00 electrons, and the two across it 1.01 each on average. These counts move charge from anions to cations, so they compare only between sites with like neighbours, and to about 0.03 electron. In our tests an imbalance of under 0.2 electron followed the gradient poorly. In a few test crystals an s electron was worth about +3.6 mm/s of shift, and a p electron −0.4.", "The remaining notes are on the crystal's structure and ground state.", "The magnetic order is undecided, since the lowest states are too close to rank with confidence. DFT often gives a metal weak moments that the real one lacks, so this one's may not be real."]}, "run_times": {"this_property": ["r²SCAN single point with electric field gradients, 2 runs (16 atoms, spin-polarised): 39 s (484 k-points) and 71 s (972 k-points) on 16 vCPUs (AMD EPYC).", "r²SCAN single point (16 atoms, 1,352 k-points, spin-polarised): 90 s on 16 vCPUs (AMD EPYC).", "Together these used 53 vCPU-minutes."]}}